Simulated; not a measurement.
{"series": "Bi on Ge's site in different crystals", "what_changes": "the host, in order of its band gap", "about": "These values are gathered from the members' own records, and the series may have further members that aren't given here. A pair of members is compared in the methods that have both. The methods disagree on it if two put it in opposite orders, each by more than any stated margin, and it's otherwise too close to tell if one is within that margin. Signs are counted likewise. A percentage is null where the mean size is within the margin. Agreement between methods doesn't show that they're right.", "quantities": [{"quantity": "the donor level, at which it stops being positive, in eV below the conduction-band bottom", "methods_and_checks": ["Each member is one guest atom in a supercell at one k-point, corrected for the cell's size, and usually by a larger cell in r²SCAN, which in narrow gaps has four. With VASP its structures were searched for in PBEsol and relaxed in r²SCAN, with rVV10 where that is named. The hybrids HSE06 and DD-RSH-CAM, in our DFT code, start mainly from those and from each other's, and r²SCAN's levels are set against HSE06's band edges, so the three aren't independent. Spin–orbit coupling is left out. Where an element has several sites, members may be on different ones. A value that isn't settled is left out, and the members' own records have further doubts. On 104 measured levels r²SCAN was 14% of the gap off on average, which passed our mark. It missed on 3d metals on a site and in Ge. On 105 measured levels HSE06 was 13% of the gap off on average, which passed our mark. It missed on 3d metals on a site, on interstitials and in Ge. On 98 measured levels DD-RSH-CAM was 16% of the gap off on average, which passed our mark. It missed on 3d metals on a site, on interstitials, in Ge, on single acceptors, on interstitial hydrogen and on 3d metals. The tests of the method as it's run here weren't blind: the calculation, and our rules for which values count, were refined after results on those cases had been seen, though nothing was fitted to them. In earlier blind tests against measurement, all three passed our mark on hydrogen and missed it on single donors, and r²SCAN passed it on 3d metals and missed it on single acceptors. A level in the gap is never negative, so the tally of signs says nothing here."], "members": [{"member": "Ge (Fd-3m)", "note": "A hydrogen-like model gives it in each method.", "r²SCAN": 0.0, "HSE06": 0.0, "DD-RSH-CAM": 0.0}, {"member": "GeTe (R3m)", "note": "A hydrogen-like model gives it in each method.", "r²SCAN+rVV10": 0.0, "HSE06": 0.0, "DD-RSH-CAM": 0.0}, {"member": "GeSi3 (P-4m2)", "note": "It is probably shallower than is given in r²SCAN. A spread carrier makes it less sure in HSE06 and DD-RSH-CAM.", "r²SCAN": 0.08, "HSE06": 0.14, "DD-RSH-CAM": 0.18}, {"member": "GeSi (F-43m)", "note": "A hydrogen-like model gives it in r²SCAN and HSE06. A spread carrier makes it less sure in DD-RSH-CAM.", "r²SCAN": 0.02, "HSE06": 0.02, "DD-RSH-CAM": 0.04}, {"member": "GeSe (Pnma)", "note": "It is (+1/−1) in each method.", "r²SCAN+rVV10": 0.19, "HSE06": 0.18, "DD-RSH-CAM": 0.14}, {"member": "Ge4Se3S (P-1)", "note": "It is (+1/−1) in each method.", "r²SCAN+rVV10": 0.31, "HSE06": 0.28, "DD-RSH-CAM": 0.26}, {"member": "Ge4SeS3 (P-1)", "note": "It is (+1/−1) in each method. It was also given starting structures that our other runs suggested, which other members may have lacked.", "r²SCAN+rVV10": 0.37, "HSE06": 0.34, "DD-RSH-CAM": 0.3}, {"member": "GeSe2 (I-42d)", "r²SCAN+rVV10": 1.74, "HSE06": 1.66, "DD-RSH-CAM": 1.88}, {"member": "GeO2 (P4_2/mnm)", "r²SCAN": 1.02, "HSE06": 0.97, "DD-RSH-CAM": 1.34}, {"member": "GeO2 (P3_121)", "note": "It was also given starting structures that our other runs suggested, which other members may have lacked.", "r²SCAN": 3.16, "HSE06": 3.08, "DD-RSH-CAM": 4.07}], "agreement": {"margin": 0.05, "all methods": {"on_each_member's_sign": {"agree": 7, "disagree": 0, "too_close_to_tell": 3}, "on_each_pair's_order": {"agree": 40, "disagree": 0, "too_close_to_tell": 5}}, "DD-RSH-CAM against HSE06": {"on_each_member's_sign": {"agree": 7, "disagree": 0, "too_close_to_tell": 3}, "on_each_pair's_order": {"agree": 40, "disagree": 0, "too_close_to_tell": 5}, "mean_difference": 0.154, "mean_absolute_difference_as_percent_of_the_mean_size": 26.1, "mean_absolute_difference_in_changes_between_members_as_percent_of_their_mean_size": 30.1}, "r²SCAN against HSE06": {"on_each_member's_sign": {"agree": 3, "disagree": 0, "too_close_to_tell": 2}, "on_each_pair's_order": {"agree": 9, "disagree": 0, "too_close_to_tell": 1}, "mean_difference": 0.014, "mean_absolute_difference_as_percent_of_the_mean_size": 4.5, "mean_absolute_difference_in_changes_between_members_as_percent_of_their_mean_size": 4.6}, "r²SCAN+rVV10 against HSE06": {"on_each_member's_sign": {"agree": 4, "disagree": 0, "too_close_to_tell": 1}, "on_each_pair's_order": {"agree": 10, "disagree": 0}, "mean_difference": 0.03, "mean_absolute_difference_as_percent_of_the_mean_size": 6.1, "mean_absolute_difference_in_changes_between_members_as_percent_of_their_mean_size": 5.2}}}, {"quantity": "the acceptor level, at which it turns negative, in eV above the valence-band top", "methods_and_checks": ["Each member is one guest atom in a supercell at one k-point, corrected for the cell's size, and usually by a larger cell in r²SCAN, which in narrow gaps has four. With VASP its structures were searched for in PBEsol and relaxed in r²SCAN, with rVV10 where that is named. The hybrids HSE06 and DD-RSH-CAM, in our DFT code, start mainly from those and from each other's, and r²SCAN's levels are set against HSE06's band edges, so the three aren't independent. Spin–orbit coupling is left out. Where an element has several sites, members may be on different ones. A value that isn't settled is left out, and the members' own records have further doubts. On 104 measured levels r²SCAN was 14% of the gap off on average, which passed our mark. It missed on 3d metals on a site and in Ge. On 105 measured levels HSE06 was 13% of the gap off on average, which passed our mark. It missed on 3d metals on a site, on interstitials and in Ge. On 98 measured levels DD-RSH-CAM was 16% of the gap off on average, which passed our mark. It missed on 3d metals on a site, on interstitials, in Ge, on single acceptors, on interstitial hydrogen and on 3d metals. The tests of the method as it's run here weren't blind: the calculation, and our rules for which values count, were refined after results on those cases had been seen, though nothing was fitted to them. In earlier blind tests against measurement, all three passed our mark on hydrogen and missed it on single donors, and r²SCAN passed it on 3d metals and missed it on single acceptors. A level in the gap is never negative, so the tally of signs says nothing here."], "members": [{"member": "Ge (Fd-3m)", "note": "None was found in each method."}, {"member": "GeTe (R3m)", "note": "None is counted, though there may be one, in each method."}, {"member": "GeSi3 (P-4m2)", "note": "None is counted, though there may be one, in each method."}, {"member": "GeSi (F-43m)", "note": "None was found in each method."}, {"member": "GeSe (Pnma)", "note": "It is (+1/−1) in each method.", "r²SCAN+rVV10": 1.16, "HSE06": 1.19, "DD-RSH-CAM": 1.16}, {"member": "Ge4Se3S (P-1)", "note": "It is (+1/−1) in each method.", "r²SCAN+rVV10": 1.15, "HSE06": 1.19, "DD-RSH-CAM": 1.15}, {"member": "Ge4SeS3 (P-1)", "note": "It is (+1/−1) in each method. It was also given starting structures that our other runs suggested, which other members may have lacked.", "r²SCAN+rVV10": 1.25, "HSE06": 1.3, "DD-RSH-CAM": 1.28}, {"member": "GeSe2 (I-42d)", "r²SCAN+rVV10": 0.85, "HSE06": 0.91, "DD-RSH-CAM": 1.13}, {"member": "GeO2 (P4_2/mnm)", "r²SCAN": 3.1, "HSE06": 2.96, "DD-RSH-CAM": 3.96}, {"member": "GeO2 (P3_121)", "note": "It was also given starting structures that our other runs suggested, which other members may have lacked.", "r²SCAN": 3.05, "HSE06": 2.98, "DD-RSH-CAM": 4.53}], "agreement": {"margin": 0.05, "all methods": {"on_each_member's_sign": {"agree": 6, "disagree": 0}, "on_each_pair's_order": {"agree": 11, "disagree": 0, "too_close_to_tell": 4}}, "DD-RSH-CAM against HSE06": {"on_each_member's_sign": {"agree": 6, "disagree": 0}, "on_each_pair's_order": {"agree": 11, "disagree": 0, "too_close_to_tell": 4}, "mean_difference": 0.447, "mean_absolute_difference_as_percent_of_the_mean_size": 27.2, "mean_absolute_difference_in_changes_between_members_as_percent_of_their_mean_size": 71.5}, "r²SCAN+rVV10 against HSE06": {"on_each_member's_sign": {"agree": 4, "disagree": 0}, "on_each_pair's_order": {"agree": 5, "disagree": 0, "too_close_to_tell": 1}, "mean_difference": -0.045, "mean_absolute_difference_as_percent_of_the_mean_size": 3.9, "mean_absolute_difference_in_changes_between_members_as_percent_of_their_mean_size": 8.5}, "r²SCAN against HSE06": {"on_each_member's_sign": {"agree": 2, "disagree": 0}, "on_each_pair's_order": {"agree": 0, "disagree": 0, "too_close_to_tell": 1}, "mean_difference": 0.105, "mean_absolute_difference_as_percent_of_the_mean_size": 3.5, "mean_absolute_difference_in_changes_between_members_as_percent_of_their_mean_size": null}}}, {"quantity": "formation energy from the elements at 0 K, with the Fermi level in mid-gap, in eV", "methods_and_checks": ["The guest comes from its element at 0 K, and any atom that it replaces returns to its own, so no compound limits their chemical potentials. The Fermi level is in the middle of HSE06's gap, and each method has its own lowest charge there. The elements have r²SCAN's structures and magnetic orders in each method, but for weak moments and moves worth under 0.05 eV, and any change that r²SCAN found in a larger supercell is added in each. Unless it's noted otherwise, the r²SCAN and rev-vdW-DF2 values are VASP's, shifted by our DFT code's difference from it on single points in r²SCAN. The HSE06 value comes from the same code and supercells as its levels, with no dispersion forces. The rev-vdW-DF2 value comes from single points in VASP on r²SCAN's structures and spins, at each charge within 0.5 eV of the lowest in r²SCAN. HSE06's and rev-vdW-DF2's formation energies haven't been checked against measurements."], "members": [{"member": "Ge (Fd-3m)", "r²SCAN": 1.27, "HSE06": 1.22, "rev-vdW-DF2": 1.39}, {"member": "GeTe (R3m)", "r²SCAN+rVV10": 0.15, "HSE06": 0.24, "rev-vdW-DF2": 0.41}, {"member": "GeSi3 (P-4m2)", "r²SCAN": 1.38, "HSE06": 1.33, "rev-vdW-DF2": 1.47}, {"member": "GeSi (F-43m)", "r²SCAN": 1.54, "HSE06": 1.5, "rev-vdW-DF2": 1.64}, {"member": "GeSe (Pnma)", "r²SCAN+rVV10": 0.17, "HSE06": 0.25, "rev-vdW-DF2": 0.34}, {"member": "Ge4Se3S (P-1)", "r²SCAN+rVV10": 0.21, "HSE06": 0.3, "rev-vdW-DF2": 0.42}, {"member": "Ge4SeS3 (P-1)", "note": "It was also given starting structures that our other runs suggested, which other members may have lacked.", "r²SCAN+rVV10": 0.31, "HSE06": 0.42, "rev-vdW-DF2": 0.53}, {"member": "GeSe2 (I-42d)", "r²SCAN+rVV10": 0.97, "HSE06": 1.24, "rev-vdW-DF2": 0.83}, {"member": "GeO2 (P4_2/mnm)", "note": "The shift of VASP's values is 0.35 eV downwards.", "r²SCAN": 4.14, "HSE06": 4.27, "rev-vdW-DF2": 4.29}, {"member": "GeO2 (P3_121)", "note": "It was also given starting structures that our other runs suggested, which other members may have lacked.", "r²SCAN": 3.74, "HSE06": 4.23, "rev-vdW-DF2": 3.2}], "agreement": {"margin": 0.1, "all methods": {"on_each_member's_sign": {"agree": 10, "disagree": 0}, "on_each_pair's_order": {"agree": 37, "disagree": 0, "too_close_to_tell": 8}}, "rev-vdW-DF2 against HSE06": {"on_each_member's_sign": {"agree": 10, "disagree": 0}, "on_each_pair's_order": {"agree": 38, "disagree": 0, "too_close_to_tell": 7}, "mean_difference": -0.048, "mean_absolute_difference_as_percent_of_the_mean_size": 16.0, "mean_absolute_difference_in_changes_between_members_as_percent_of_their_mean_size": 21.4}, "r²SCAN against HSE06": {"on_each_member's_sign": {"agree": 5, "disagree": 0}, "on_each_pair's_order": {"agree": 9, "disagree": 0, "too_close_to_tell": 1}, "mean_difference": -0.096, "mean_absolute_difference_as_percent_of_the_mean_size": 6.1, "mean_absolute_difference_in_changes_between_members_as_percent_of_their_mean_size": 14.0}, "r²SCAN+rVV10 against HSE06": {"on_each_member's_sign": {"agree": 5, "disagree": 0}, "on_each_pair's_order": {"agree": 6, "disagree": 0, "too_close_to_tell": 4}, "mean_difference": -0.128, "mean_absolute_difference_as_percent_of_the_mean_size": 26.1, "mean_absolute_difference_in_changes_between_members_as_percent_of_their_mean_size": 18.4}}}]}